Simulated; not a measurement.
{"formula": "ZnNpF6·3H2O", "space_group": "C2/c", "property": "orbital make-up of the electronic states", "method": {"name": "r²SCAN+U (U = 1 eV on Np), with Löwdin's projections of the states", "program": "dft", "known_error": "We haven't tested it with a U on an f shell, and without a U another choice of orbitals often changes a share by 10 to 60% of itself, and typically moves a centre by 0.1 eV, or by 0.3 for an early metal's d and 0.7 for a metal's p."}, "notes": ["The DFT code projects the states on free atoms' orbitals, made orthogonal by Löwdin's method, and our own script averages over energy, so counts and shares are approximate.", "A shell's centre is the mean energy of the middle 80% of its filled states, over all its element's atoms, and its marks are the means around their 10% and 90% points. Its count includes its share of the bonds, so a formally empty shell has one too.", "What a shell has below the lowest energy that is counted, as in the 2s bands of N, O and F, is left out, so its count can be short.", "In our tests against measurement (in arXiv:1505.05245 and arXiv:2007.11150), r²SCAN put the d states of Zn and Cd 1.6 to 3.2 eV too high.", "Energies are from the valence-band top, and states are counted down to −12 eV, or −17 for Zn 3d. A shell may have gaps between its marks, so its centre is a mean and needn't be a level. Weight in a distant band can pull a mark far out, and the centre too.", "The U lowers the filled states of the shell that it acts on and raises the empty ones, so these figures depend on its size.", "In reality the 5f states of Np are much changed by spin–orbit coupling and by correlation, which are left out, so their figures are only a rough guide.", "The shares of the highest filled and the lowest empty state are means over any states that are degenerate with them. Those within 0.3 eV can differ, since a flatter band nearby can outweigh that state.", "The rest of the states lies in shells that aren't named, such as most elements' outer s, or in no orbital, as between the atoms. Most metals' empty p shells aren't projected on, so their neighbours' counts and shares take in part of that weight.", "The d shell of Np is wide enough to take in part of the neighbours' states, so its weight in the filled states can be too high.", "The remaining notes are on the crystal's structure and ground state.", "The ground state's moments on neptunium are the spins alone, without the orbital moments that spin–orbit coupling brings. The real moments on neptunium, and their order, may be quite different, or they may vanish.", "r²SCAN+U can choose the wrong magnetic order, or give one to a crystal that really has none."], "caution": "The crystal's structure or ground state is in some doubt; see the notes after the results.", "structure": {"cell": {"a": 12.112, "b": 6.928, "c": 7.898, "beta": 91.9}, "sites": [["Zn", "4c", 0.25, 0.25, 0], ["Np", "4e", 0, 0.0139, 0.25], ["O", "4e", 0, 0.3754, 0.25], ["O", "8f", 0.1801, 0.4826, 0.5717], ["H", "8f", 0.0571, 0.4541, 0.2002], ["H", "8f", 0.1458, 0.3821, 0.502], ["H", "8f", 0.2304, 0.4166, 0.6527], ["F", "8f", 0.0708, 0.1327, 0.5081], ["F", "8f", 0.1204, 0.2112, 0.8407], ["F", "8f", 0.1711, 0.1431, 0.2016]], "relaxed_in": "r²SCAN+U (U = 1 eV on Np)", "starting_structure": "a calculated one from the Open Quantum Materials Database"}, "values": {"filled_shells": {"Zn 3d": {"electrons_per_atom": 10.0, "centre_eV": -3.74, "lower_mark_eV": -5.4, "upper_mark_eV": -1.6}, "Np 6d": {"electrons_per_atom": 1.2, "centre_eV": -4.39, "lower_mark_eV": -5.5, "upper_mark_eV": -2.8}, "Np 5f": {"electrons_per_atom": 3.5, "centre_eV": -0.77, "lower_mark_eV": -3.7, "upper_mark_eV": 0.0}, "O 2p": {"electrons_per_atom": 5.0, "centre_eV": -4.27, "lower_mark_eV": -7.8, "upper_mark_eV": -1.4}, "H 1s": {"electrons_per_atom": 0.3, "centre_eV": -7.31, "lower_mark_eV": -7.8, "upper_mark_eV": -4.3}, "F 2p": {"electrons_per_atom": 5.6, "centre_eV": -3.34, "lower_mark_eV": -5.1, "upper_mark_eV": -2.0}}, "shares_within_0.3_eV_of_the_valence_band_top_percent": {"Np 5f": 84, "F 2p": 12, "O 2p": 2, "Zn 3d": 1, "the rest": 1}, "shares_within_0.3_eV_of_the_conduction_band_bottom_percent": {"Np 5f": 92, "F 2p": 6, "Np 6d": 1, "the rest": 1}, "shares_of_the_highest_filled_state_percent": {"Np 5f": 81, "F 2p": 13, "O 2p": 3, "Zn 3d": 1, "Np 6d": 1, "the rest": 1}, "shares_of_the_lowest_empty_state_percent": {"Np 5f": 93, "F 2p": 5, "Np 6d": 1, "the rest": 1}}, "ground_state": {"method": "r²SCAN+U", "program": "dft", "energy_above_hull_meV_per_atom": 0, "magnetic_order": "antiferromagnetic"}, "notes_on_the_results": {"notes": ["The remaining notes are on the crystal's structure and ground state.", "The electrons with a U may settle in several states, and this is the lowest that a search found in this cell."]}, "run_times": {"this_property": ["r²SCAN+U single point with density of states (34 atoms, 4×4×4 k-mesh, 567-point k-mesh for the density of states, spin-polarised): 3.2 min on 16 vCPUs (AMD EPYC)."]}}